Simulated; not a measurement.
{"step": "CH3CH* → CH3* + CH*", "face": "TaSi₂(10-12)", "about": "Part of a network of reactions for the thermal atomic layer deposition of TaSi2 on itself. The slab was cut from the crystal at rev-vdW-DF2's lattice (a = 4.800, c = 6.586 Å), and is 7.6 Å thick, with its lowest 52% of atoms held and Si outermost. In rev-vdW-DF2 it had the lowest surface energy of 24 endings of 6 low-index faces that aren't polar, each in its smallest cell, at chemical potentials midway between those of the film's equilibria with its two neighbouring solids. In rev-vdW-DF2's tests of this slab with Cl, CO and an adatom, a finer k-mesh than the energies' moved an energy of adsorption by up to 0.009 eV (0.6%), a wider cell (where the site was the same) by 0.01 eV (0.7%), and more held layers by 0.06 eV (3.8%), where the percentages are of those energies' mean size.", "method": "Plane-wave PAW DFT in our DFT code. rev-vdW-DF2 made the structures and vibrations, from starts that learned potentials proposed, and r²SCAN+rVV10, optB88-vdW and RPBE are single points on those structures. optB88-vdW is close kin to rev-vdW-DF2, so their agreement shows little, and RPBE has no dispersion, so it binds large fragments too weakly. A star marks what is adsorbed. Each fragment is alone in its cell on a clean face, where a film that grows is crowded and rough. Energies are electronic, with no zero-point energy unless they say so. The slab is Ta27Si60, with its lowest 45 atoms held, in a cell of 1.53 nm² by 22.5 Å, with a dipole correction. Its k-mesh is 2×2 shifted for structures and 3×3 shifted for energies, which are extrapolated from a Gaussian smearing of 0.2 eV. Each energy had a search for lower electronic states. rev-vdW-DF2's also tested for a magnet, and the other methods have spin only where it found one. Wavenumbers are with the slab held still, so by the reduced mass the stretch of a bond to one of its atoms is too low, by up to about half where that atom is much the lighter. Reactants and products are each at their lowest found, and apart, from runs that aren't among those timed here. Atoms count as bonded within 1.22 times the sum of their covalent radii plus 0.1 Å, and hollows of different stacking aren't told apart.", "search": "The learned potential PET-MAD began 18 scans and 40 guesses with the bonds half made, and refined the lowest, which it also tried at 24 other places. Another learned potential climbed from 32 copies of the lowest tops. DFT tried 4 of the lowest paths, and a lower one may exist. Moves between sites and conformers are taken to be faster than the step. One calculator jumped between all these structures, which is the likely cause of any warning on its trajectory's energy.", "known_errors": ["Against 15 barriers of small molecules on Ru, Rh, Ir and NiAl, derived from measurements (three are those of functionals that match molecular beams, one of them RPBE), the mean absolute error was 0.41 eV (46% of the mean size) in rev-vdW-DF2, 0.50 (55%) in r²SCAN+rVV10, 0.35 (39%) in optB88-vdW and 0.16 (18%) in RPBE. On average rev-vdW-DF2 put the 7 from the gas 0.56 eV (77%) too low, the 5 splittings on the surface 0.29 eV (31%) too low and the 3 recombinations 0.28 eV (22%) too high. In rev-vdW-DF2, 29 differences between them of over 0.2 eV (0.87 on average) were 58% off, and 86% had the right sign. So rev-vdW-DF2 missed our pass mark (0.2 eV and 25%, with differences under 50% off and 85% right in sign). RPBE met it. Trends between faces are barely tested. No measured case had a halogen, a precursor or a large ligand, or was on Mo or a silicide.", "A random 162 steps were searched again on PET-MAD alone, about three times as hard and from another seed. In rev-vdW-DF2 its top was over 0.1 eV lower (about 14% of a typical barrier) in 24, and that much higher in 11. Only 10 of the lower ones were converged saddles that lead to the products, and those were at most 0.5 eV lower.", "As a test of the program alone, VASP made r²SCAN+rVV10 single points on the same structures for 1099 steps of smaller fragments without spin. Its barriers differed from our DFT code's by a mean 0.004 eV (0.6% of their mean size), and by at most 0.03."], "outcome": "The top is a saddle that was converged on DFT's forces, with a negative curvature along its mode. DFT relaxations from its two sides gave the structures before and after it. Those could stop at 0.05 eV/Å, so either may be a shelf and no true minimum.", "top_above_the_reactants_eV": {"rev-vdW-DF2": 1.69, "r²SCAN+rVV10": 1.77, "optB88-vdW": 1.7, "RPBE": 1.8, "range": "0.11 eV, 6% of their mean size (0.08 eV without RPBE)"}, "reaction_energy_eV": {"rev-vdW-DF2": -0.46, "r²SCAN+rVV10": -0.64, "optB88-vdW": -0.43, "RPBE": -0.29, "range": "0.35 eV, 77% of their mean size (0.21 eV without RPBE)", "signs": "agree"}, "rates": {"about": "By transition-state theory, at kT/h over the highest in free energy of the top and the two sides, with no tunnelling, diffusion or count of equivalent paths. Where two fragments meet, a constant is per site, and is to be multiplied by both coverages. The adsorbate's atoms vibrate harmonically on a rigid slab, with imaginary modes and those under 50 cm⁻¹ raised to that, which understates the entropy of what is loosely bound.", "°C": [200, 300, 400], "forward": {"rev-vdW-DF2_zero_point_change_to_the_top_eV": -0.09, "rev-vdW-DF2_prefactor_over_the_top_at_300_°C_per_s": "1.1e+13", "log10_rate_constant_per_s": {"rev-vdW-DF2": [-4.0, -1.0, 1.2], "r²SCAN+rVV10": [-4.9, -1.7, 0.6], "optB88-vdW": [-4.2, -1.1, 1.1], "RPBE": [-5.2, -1.9, 0.4], "range": [1.2, 0.9, 0.8], "range_without_RPBE": [0.9, 0.7, 0.6]}}, "backward": {"rev-vdW-DF2_zero_point_change_to_the_top_eV": -0.02, "rev-vdW-DF2_prefactor_over_the_top_at_300_°C_per_s": "2.5e+13", "log10_rate_constant_per_s": {"rev-vdW-DF2": [-9.4, -5.3, -2.5], "r²SCAN+rVV10": [-12.1, -7.6, -4.5], "optB88-vdW": [-9.2, -5.2, -2.4], "RPBE": [-8.8, -4.9, -2.1], "range": [3.3, 2.7, 2.4], "range_without_RPBE": [2.9, 2.4, 2.1]}}}, "in_rev-vdW-DF2": {"apart": {"CH3CH*": "C to 1 Si and 1 Ta", "CH3*": "C to 1 Si and 1 Ta; H to 1 Ta", "CH*": "C to 2 Si and 1 Ta"}, "along_the_path": {"before": {"eV_against_the_top_on_the_structures_mesh": -1.43, "parting_C1–C3_Å": 1.55, "bonded": "C to 1 Si and 2 Ta; H to 1 Ta"}, "top": {"eV_against_the_top_on_the_structures_mesh": 0.0, "parting_C1–C3_Å": 2.09, "bonded": "C to 1 Si and 2 Ta; C to 1 Si"}, "after": {"eV_against_the_top_on_the_structures_mesh": -1.87, "parting_C1–C3_Å": 3.04, "bonded": "C to 1 Si and 2 Ta; C to 1 Si"}}, "at_the_top": {"bonds_to_the_slab_Å": {"C1–Si(s)": [1.97], "C1–Ta(s)": [2.18, 2.33], "C3–Si(s)": [2.16]}, "own_bonds_Å": {"C1–H2": 1.09, "C3–H4": 1.09, "C3–H5": 1.1, "C3–H6": 1.1}, "bader_charge_e": -1.25, "bader_charges_e": {"C1": -1.17, "H2": 0.06, "C3": -0.3, "H4": 0.07, "H5": 0.05, "H6": 0.04}, "work_function_eV": {"clean": 4.94, "with_it": 4.61}, "d_band_centre_of_the_bonded_atoms_when_clean_eV": 0.59, "largest_move_of_a_slab_atom_Å": 0.68, "wavenumbers_cm-1": "517i 98 140 226 320 408 493 701 746 811 1009 1172 1351 1408 2928 3041 3051 3073", "structure_Å": "C1 0.00 0.00 0.14; H2 -0.16 0.79 0.88; C3 -0.37 -1.26 1.76; H4 0.41 -0.66 2.23; H5 -0.04 -2.31 1.73; H6 -1.32 -1.14 2.30; Ta(s) -1.32 0.88 -1.57; Ta(s) 1.73 -0.24 -1.17; Si(s) -1.31 -1.44 -0.17"}}, "run_times": ["a search for a fragment's poses with the learned potential PET-MAD (93 atoms): 285 s on 16 vCPUs (Intel Xeon).", "a search for a step's saddles with the learned potential PET-MAD (93 atoms): 1,364 s on 16 vCPUs (AMD EPYC).", "rev-vdW-DF2 search for a saddle and its ends in our DFT code, with the learned potential PET-MAD choosing the steps, 2 runs (93 atoms): 466 to 1,094 s each on 16 vCPUs (AMD EPYC).", "rev-vdW-DF2 relaxation of a slab in our DFT code (87 atoms): 36 s on 16 vCPUs (AMD EPYC).", "rev-vdW-DF2 single point on a slab in our DFT code, with a search for lower electronic states, 3 runs (87 to 93 atoms): 24 to 294 s each on 16 vCPUs (AMD EPYC).", "r²SCAN+rVV10 single point on a slab in our DFT code, with a search for lower electronic states, 2 runs (87 to 93 atoms): 109 to 200 s each on 16 vCPUs (AMD EPYC).", "optB88-vdW single point on a slab in our DFT code, with a search for lower electronic states, 2 runs (87 to 93 atoms): 45 to 76 s each on 16 vCPUs (AMD EPYC).", "RPBE single point on a slab in our DFT code, with a search for lower electronic states, 2 runs (87 to 93 atoms): 39 to 50 s each on 16 vCPUs (AMD EPYC).", "searches for saddles and their ends with a learned potential, and not DFT (93 atoms): 24 s on one shared H100.", "rev-vdW-DF2 force constants of an adsorbate by finite differences in our DFT code (93 atoms): 866 s on 16 vCPUs (AMD EPYC)."]}